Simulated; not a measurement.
{"reaction": "La(OiPr)3 + H2O → La(OH)(OiPr)2 + iPrOH", "what": "Exchange of OiPr in triisopropoxolanthanum with H2O, in the gas", "ligands": {"OiPr": "isopropoxo", "OH": "hydroxo"}, "about": "Each species is calculated as one uncharged molecule in vacuum, in its lowest form found, whatever its form in a real solid, liquid or vapour. Molecules are chosen to fill series, and some have never been made.", "series": ["Exchange of OiPr in M(OiPr)3 with H2O, in the gas", "Exchange of X in LaX3 with H2O, in the gas"], "method": {"program": "The DFT code, in Gaussian basis sets, with all electrons and scalar relativity (X2C).", "structures": "Shapes, conformers and spins were searched with the learned potential OrbMol-v2. The lowest few of each spin were then relaxed in PBE0-D3(BJ), which also gave the harmonic vibrations. That used x2c-TZVPPall on C and H, and the energies' basis on other atoms.", "energies": "Single points on those structures, each with a search for lower electronic states, in x2c-TZVPPall (quadruple zeta from K on) with added diffuse functions, and with no counterpoise correction. Open shells are unrestricted, and so is a singlet where that lowers it. Each species has the spin that is lowest in ωB97M-V, which is the main method. ωB97M(2) is a double hybrid.", "CCSD(T)": "On restricted Hartree–Fock orbitals, in x2c-TZVPPall, plus MP2's change on going to x2c-QZVPPall with added diffuse functions. Hf to Hg instead have cc-pwCVTZ-PP and cc-pwCVQZ-PP, with core potentials. The valence is correlated, with any shells just under it, and the rest is frozen. It isn't extrapolated to a complete basis.", "thermal_terms": "An ideal gas at 1 bar, of rigid rotors with PBE0-D3(BJ)'s unscaled harmonic vibrations. The entropy of modes under about 100 cm⁻¹ is damped by Grimme's formula. Only one conformer counts, so entropies and free energies of floppy molecules are rough. All the methods share these terms, and the spin–orbit shift.", "charges_and_bond_orders": "Intrinsic charges and spin populations come from the DFT code's own form of intrinsic atomic orbitals, and bond orders are Wiberg–Mayer indices in similar orbitals.", "spin_orbit_coupling": "Its shift is that of self-consistent two-component PBE0, in a triple-zeta basis with spin–orbit core potentials on heavy atoms. A light degenerate radical has its first-order lowering instead, and a free F, Cl or Br atom has its hydride's shift plus that lowering (an atom's from the DFT code's built-in PBE atom)."}, "check_against_measurements": "This reaction counts as unchecked, as the check had too few cases like it. On 30 measured exchange enthalpies (nearly all the mean, per ligand, of replacing all of a centre's halides, methyls or hydrides with HF or water), ωB97M-V is off by a mean of 5 kJ/mol (11%), and passes the marks that were set beforehand.", "check_of_the_search": "Of 139 random reactions that were searched again, with 2.5 times the effort and other random starts, 0 of 263 species and 2 of 32 saddles came out over 4 kJ/mol lower. The largest fall in a barrier was 41 kJ/mol (13%). The reaction enthalpies moved by a mean of 0.1 kJ/mol (0.04%). That leaves out 1 whose repeat hadn't ended.", "products_less_reactants": {"enthalpy_at_298_K_kJ_per_mol": {"ωB97M-V": 6.4, "PBE0-D3(BJ)": 10.8, "r²SCAN-D4": 9.4, "ωB97M(2)": 9.2, "CCSD(T)": 11.8}, "agreement": "The 5 values agree on its sign. They span 5 kJ/mol, or 83% of ωB97M-V's.", "its_parts_kJ_per_mol": {"ωB97M-V electronic energy": 6.2, "spin–orbit shift": 0.1, "PBE0-D3(BJ) zero-point energy": 3.8, "heating to 298 K": -3.7}, "PBE0-D3(BJ)_entropy_at_298_K_J_per_mol_K": 34, "ωB97M-V_Gibbs_energy_at_1_bar_kJ_per_mol": {"298 K": -4, "500 K": -13, "700 K": -23}, "D3(BJ)_dispersion's_part_of_PBE0's_value_kJ_per_mol": 8.7}, "barrier": {"path": "One step, in the reactant's spin, in which one molecule of the co-reactant binds to the centre, and passes a hydrogen to the leaving ligand's donor atom. No other mechanism was searched, and one may be faster. Any complex of the two reactants isn't calculated here. Where a Lewis acid meets a base such as NH3 or H2O, the barrier from their complex can be higher by 100 kJ/mol or more.", "search": "It's the lowest found in 48 tries with the learned potential OrbMol-v2, refined in PBE0-D3(BJ). Only the potential's own saddle, which lies close by, was followed downhill to both sides.", "check_against_measurements": "This kind of step is unchecked, as the check had no such case. A check on 9 measured activation energies (of β-hydride elimination from alkyls of B, Al and Ga, and of the decay of SiH4, Si2H6 and GeH4) missed its marks, as only 5 gave a saddle in PBE0. With ωB97M-V added for such saddles, 9 of the same cases give one, and ωB97M-V is off by a mean of 10 kJ/mol (6.3%), and most on Si2H6, whose saddle lies under its products. Its changes between like molecules are 83% off, and too few are clear for a verdict.", "notes": ["The saddle lies below the separate reactants, which first bind to each other.", "In enthalpy the saddle lies below the separate products, so parting those takes more than this barrier."], "from_the_separate_reactants_to_the_saddle_without_tunnelling": {"enthalpy_at_298_K_kJ_per_mol": {"ωB97M-V": -65.2, "PBE0-D3(BJ)": -64.9, "r²SCAN-D4": -65.8, "ωB97M(2)": -64.2, "CCSD(T)": -65.4}, "agreement": "The 5 values agree on its sign. They span 2 kJ/mol, or 2% of ωB97M-V's.", "its_parts_kJ_per_mol": {"ωB97M-V electronic energy": -58.5, "spin–orbit shift": 0.3, "PBE0-D3(BJ) zero-point energy": -2.5, "heating to 298 K": -4.4}, "PBE0-D3(BJ)_entropy_at_298_K_J_per_mol_K": -155, "ωB97M-V_Gibbs_energy_at_1_bar_kJ_per_mol": {"298 K": -19, "500 K": 14, "700 K": 46}, "D3(BJ)_dispersion's_part_of_PBE0's_value_kJ_per_mol": -6.2}, "saddle_in_PBE0-D3(BJ)": {"imaginary_wavenumber_cm⁻¹": 779, "breaking": [{"bond": "O–H", "length_Å": 1.208, "order": 0.41}, {"bond": "La–O", "length_Å": 2.404, "order": 0.46}], "forming": [{"bond": "O–H", "length_Å": 1.215, "order": 0.4}, {"bond": "La–O", "length_Å": 2.458, "order": 0.41}], "moving_hydrogen's_intrinsic_charge_e": 0.37, "centre's_intrinsic_charge_e": 1.31, "atoms_Å": "La 0.000 0.000 0.000; C -2.088 2.653 2.679; C -2.193 1.146 2.514; C -1.812 0.416 3.791; O -1.388 0.722 1.456; H -1.060 2.931 2.926; H -2.366 3.158 1.753; H -2.742 3.012 3.478; H -3.240 0.902 2.279; H -1.889 -0.663 3.649; H -2.460 0.703 4.622; H -0.779 0.652 4.062; C 2.009 -2.623 2.570; C 1.596 -2.928 1.140; C 0.647 -4.113 1.076; O 1.005 -1.806 0.559; H 2.504 -3.480 3.033; H 1.128 -2.370 3.167; H 2.695 -1.775 2.596; H 2.502 -3.185 0.569; H -0.258 -3.898 1.651; H 1.109 -5.014 1.487; H 0.358 -4.314 0.043; C 0.347 3.998 -0.755; C 1.613 3.173 -0.606; C 2.232 3.342 0.767; O 1.353 1.807 -0.827; H -0.103 3.846 -1.738; H -0.385 3.706 0.004; H 0.556 5.063 -0.635; H 2.341 3.511 -1.358; H 2.508 4.383 0.950; H 1.519 3.042 1.541; H 3.128 2.726 0.862; O -0.125 0.772 -2.330; H 0.702 1.473 -1.797; H 0.073 0.546 -3.237"}}, "rates": {"method": "Transition-state theory for this one path, with no tunnelling or recrossing, for a free precursor molecule in 100 Pa of the co-reactant. It's capped where the step or its reverse would outrun the collisions of hard spheres 5 Å across. Where the two bind by over about 90 kJ/mol, most of the precursor can be held as their complex, and reacts more slowly than this. It's the forward rate alone, in the high-pressure limit, so a small molecule at a reactor's pressure can be far slower, and a surface far faster. The rates aren't checked against measurements, and an error of 10 kJ/mol changes one 8-fold at 300 °C. The methods share their entropies, whose error can be tenfold too, and isn't in the spread.", "200 °C": "In every method it's at the cap that the reactants' meeting sets, 10^7.0 per s, so the energies don't limit it.", "300 °C": "In every method it's at the cap that the reactants' meeting sets, 10^6.9 per s, so the energies don't limit it.", "400 °C": {"log10_of_the_rate_per_s": {"ωB97M-V": 6.9, "PBE0-D3(BJ)": 6.9, "r²SCAN-D4": 6.9, "ωB97M(2)": 6.8, "CCSD(T)": 6.9}, "spread_across_methods_in_powers_of_ten": 0.1, "at the cap that the reactants' meeting sets": ["ωB97M-V", "PBE0-D3(BJ)", "r²SCAN-D4", "CCSD(T)"]}}, "species": [{"species": "La(OiPr)3", "name": "triisopropoxolanthanum", "formula": "C9H21LaO3", "spin": "singlet", "starts_relaxed": {"by the learned potential": 48, "by DFT, until clearly higher": 2}, "in_PBE0-D3(BJ)": {"bonds_to_the_centre": [{"ligand": "OiPr", "count": 3, "distances_Å": {"La–O": 2.14}, "bond_order": 1.01, "relaxed_force_constant_N_per_m": 229, "ligand's_intrinsic_charge_e": -0.41}], "angles_degrees": {"O–La–O": [109, 110, 112]}, "centre's_charge_e": {"intrinsic": 1.22, "Bader": 2.14}, "dipole_moment_D": 3.05, "highest_filled_level_eV": -6.96, "orbital_gap_eV": 5.81, "zero_point_energy_kJ_per_mol": 764.3, "entropy_at_298_K_J_per_mol_K": 627, "strongest_harmonic_infrared_bands_[cm⁻¹,km/mol]": [[1018, 383], [1174, 368], [1189, 370], [2963, 232], [3121, 235]], "atoms_Å": "La 0.000 0.000 0.000; C -2.008 2.427 2.726; C -2.335 0.975 2.418; C -2.076 0.080 3.618; O -1.598 0.536 1.319; H -0.952 2.522 2.995; H -2.194 3.052 1.851; H -2.610 2.804 3.556; H -3.406 0.911 2.169; H -2.306 -0.959 3.375; H -2.683 0.377 4.477; H -1.022 0.137 3.906; C 2.233 -1.775 2.916; C 1.799 -2.509 1.658; C 0.944 -3.720 1.989; O 1.105 -1.646 0.812; H 2.818 -2.421 3.575; H 1.353 -1.429 3.467; H 2.841 -0.905 2.659; H 2.705 -2.860 1.138; H 0.043 -3.405 2.522; H 1.486 -4.430 2.619; H 0.640 -4.233 1.075; C 1.174 4.094 -0.272; C 2.034 2.845 -0.156; C 2.753 2.789 1.181; O 1.254 1.704 -0.332; H 0.667 4.118 -1.238; H 0.414 4.095 0.514; H 1.774 5.001 -0.174; H 2.795 2.878 -0.952; H 3.409 3.652 1.320; H 2.024 2.779 1.996; H 3.357 1.883 1.250"}}, {"species": "H2O", "name": "water", "formula": "H2O", "smiles": "O", "spin": "singlet"}, {"species": "La(OH)(OiPr)2", "name": "hydroxodiisopropoxolanthanum", "formula": "C6H15LaO3", "spin": "singlet", "starts_relaxed": {"by the learned potential": 40, "by DFT, until clearly higher": 3}, "in_PBE0-D3(BJ)": {"bonds_to_the_centre": [{"ligand": "OH", "count": 1, "distances_Å": {"La–O": 2.15}, "bond_order": 1.01, "relaxed_force_constant_N_per_m": 230, "ligand's_intrinsic_charge_e": -0.44}, {"ligand": "OiPr", "count": 2, "distances_Å": {"La–O": 2.142}, "bond_order": 1.0, "relaxed_force_constant_N_per_m": 229, "ligand's_intrinsic_charge_e": -0.41}], "angles_degrees": {"O–La–O": [110, 115]}, "centre's_charge_e": {"intrinsic": 1.26, "Bader": 2.17}, "dipole_moment_D": 2.46, "highest_filled_level_eV": -7.07, "orbital_gap_eV": 5.93, "zero_point_energy_kJ_per_mol": 540.9, "entropy_at_298_K_J_per_mol_K": 545, "strongest_harmonic_infrared_bands_[cm⁻¹,km/mol]": [[517, 195], [1019, 192], [1174, 197], [1189, 185], [1209, 231]], "atoms_Å": "La 0.000 0.000 0.000; O 0.573 -0.889 -1.872; H 1.008 -1.288 -2.621; C 2.228 -1.880 2.930; C 0.710 -1.922 2.855; C 0.078 -1.312 4.095; O 0.265 -1.259 1.712; H 2.600 -2.427 3.799; H 2.568 -0.843 3.004; H 2.665 -2.322 2.033; H 0.400 -2.977 2.795; H 0.382 -0.266 4.192; H 0.382 -1.844 5.000; H -1.011 -1.348 4.024; C 2.482 2.724 1.913; C 1.628 3.037 0.696; C 2.480 3.452 -0.491; O 0.837 1.937 0.366; H 1.853 2.420 2.752; H 3.168 1.902 1.687; H 3.074 3.589 2.220; H 0.967 3.879 0.952; H 3.074 4.341 -0.264; H 3.163 2.642 -0.763; H 1.850 3.669 -1.355"}}, {"species": "iPrOH", "name": "isopropanol", "formula": "C3H8O", "smiles": "CC(C)O", "spin": "singlet"}], "run_times": ["search over shapes, conformers and spins, with the learned potential OrbMol-v2, 4 runs (3 to 34 atoms): 13 to 282 s each on 4 vCPUs (AMD EPYC).", "PBE0-D3(BJ) relaxations and vibrations, in the DFT code, 2 runs (25 to 34 atoms): 726 to 760 s each on 16 vCPUs (AMD EPYC).", "single points in four functionals, with PBE0's charges and bond orders, in the DFT code, 3 runs (25 to 37 atoms): 169 to 323 s each on 16 vCPUs (AMD EPYC).", "PBE0-D3(BJ) relaxations and vibrations, in the DFT code, 2 runs (3 to 12 atoms): 7 to 21 s each on 4 vCPUs (AMD EPYC).", "single points in four functionals, with PBE0's charges and bond orders, in the DFT code, 2 runs (3 to 12 atoms): 13 to 40 s each on 4 vCPUs (AMD EPYC).", "PBE0 single points without and with spin–orbit coupling, in the DFT code, 2 runs (34 to 37 atoms): 39 to 49 s each on 16 vCPUs (AMD EPYC).", "CCSD(T) in a triple-zeta basis, and MP2 in a quadruple-zeta one, in the DFT code, 3 runs (25 to 37 atoms): 44 to 102 s each on one H200.", "PBE0 single points without and with spin–orbit coupling, in the DFT code, 2 runs (3 to 12 atoms): 3 to 5 s each on 4 vCPUs (AMD EPYC).", "CCSD(T) in a triple-zeta basis, and MP2 in a quadruple-zeta one, in the DFT code (3 atoms): 3 s on 4 vCPUs (AMD EPYC).", "PBE0 single points without and with spin–orbit coupling, in the DFT code (25 atoms): 28 s on 8 vCPUs (AMD EPYC).", "CCSD(T) in a triple-zeta basis, and MP2 in a quadruple-zeta one, in the DFT code (12 atoms): 17 s on 8 vCPUs (AMD EPYC).", "search for the saddle point, with the learned potential OrbMol-v2 (37 atoms): 1,526 s on 4 vCPUs (AMD EPYC).", "PBE0-D3(BJ) saddle search and vibrations, in the DFT code (37 atoms): 478 s on 16 vCPUs (Intel Xeon)."]}